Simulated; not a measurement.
{"formula": "Rb2KCdH5", "space_group": "I4/mcm", "property": "band gap", "method": {"name": "HSE06, without phonons or spin–orbit coupling, but for the values that name the coupling", "program": "dft", "known_error": "In our tests on crystals other than halides to which it gave 4 to 6 eV, HSE06 missed 14 measured band gaps by 0.4 eV on average, nearly always too narrow, and 28 edges of absorption by as much, either way."}, "values": {"band_gap_eV": 4.18, "gap_type": "direct", "valence_top_at": "Γ", "conduction_bottom_at": "Γ", "least_direct_gap_eV": 4.18, "band_gap_with_spin_orbit_eV": 4.18}, "structure": {"cell": {"a": 7.887, "c": 12.005}, "sites": [["Rb", "8h", 0.1796, 0.6796, 0], ["K", "4a", 0, 0, 0.25], ["Cd", "4b", 0, 0.5, 0.25], ["H", "4c", 0, 0, 0], ["H", "16l", 0.1312, 0.6312, 0.3407]], "relaxed_in": "r²SCAN", "starting_structure": "a calculated one from the Alexandria database"}, "ground_state": {"method": "r²SCAN", "program": "dft", "energy_above_hull_meV_per_atom": 14, "band_gap_eV": 3.64, "magnetic_order": "none"}, "notes_on_the_results": {"notes": ["Spin–orbit coupling doesn't change the gap in r²SCAN on this structure, and so is taken not to change HSE06's."]}, "run_times": {"this_property": ["HSE06 single point with band energies (18 atoms, 16 k-points, bands at 3 k-points): 13 s on 16 vCPUs (Intel Xeon).", "r²SCAN+SOC single point with band energies (18 atoms, 3×3×3 k-mesh, with a search for the band edges over many further k-points): 11 s on 16 vCPUs (Intel Xeon).", "Together these used 6.4 vCPU-minutes.", "Of these, the runs added for a study of the band edges with spin–orbit coupling (methods run: r²SCAN+SOC) used 2.9 vCPU-minutes.", "A calculation may also rest on runs that weren't added for it."]}}